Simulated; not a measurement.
{"formula": "GeO", "space_group": "Pca2_1", "property": "point defect", "of": {"defect": "O vacancy"}, "method": {"name": "r²SCAN+rVV10 supercell at one k-point, searched from several starting structures in PBEsol, corrected for its size, and set against HSE06's band edges", "program": "VASP 6.6.1, with our DFT code for the band edges and the permittivity, and pydefect 0.10.1 for the correction", "known_error": "Seven anion vacancies' levels were 0.6 eV from measured ones on average; formation energies were 0.5 eV off for Schottky and Frenkel pairs, nearly all in halides, and a like calculation of neutral oxygen vacancies was 0.8 eV off."}, "notes": ["Charges from +2 to −2 were calculated, in a supercell of 64 atoms whose images lie 10.5 Å apart. There, at one mean-value k-point, away from Γ, VASP relaxed 14 defect structures with PBEsol, and then, with r²SCAN+rVV10, the best at each charge that the defect held. A relaxation stops, often at its first step in the second functional, once it is predicted to gain under 4 meV more in the first or 8 meV in the second, and that gain is counted. One that runs out of steps may have up to 50 meV left. The size correction (after Kumagai and Oba) uses a static permittivity of 8.1 to 11.7 by axis.", "The remaining notes are on the crystal's structure and ground state.", "The gap in r²SCAN+rVV10 is typically 20 to 30% too narrow, by our tests."], "caution": "Some of these results are doubtful; see the notes after them.", "structure": {"cell": {"a": 5.054, "b": 5.268, "c": 4.739}, "sites": [["Ge", "4a", 0.0372, 0.22, 0], ["O", "4a", 0.1232, 0.0951, 0.369]], "relaxed_in": "r²SCAN+rVV10", "starting_structure": "a guess, made by putting other elements into another crystal's structure, and relaxing or resizing it with learned potentials"}, "values": {"host_band_gap_eV": 2.71, "stable_charges": [1, 0, -2], "further_charges_may_be_stable": true, "transition_levels": [{"charges": "+1/0", "above_valence_band_eV": 0.3, "below_conduction_band_eV": 2.41}, {"charges": "0/-2", "above_valence_band_eV": 1.73, "below_conduction_band_eV": 0.98}], "formation_energy_with_fermi_level_at_valence_band_top_eV": {"+2": 1.32, "+1": 1.12, "0": 1.42, "-1": 3.24, "-2": 4.89}, "formation_energy_with_fermi_level_in_mid_gap_eV": 1.42, "growth_for_these_energies": {"favours_the_defect": "most", "chemical_potentials_from_elements_at_0_K_eV": {"O": -2.85}, "in_equilibrium_with": ["the phases into which the crystal would decompose, in its place", "elemental Ge", "solid GeO₂ from the Materials Project"]}, "unpaired_electrons": {"+1": 1, "0": 0, "-2": 0}, "capture_of_a_carrier": {"charge_before": -2, "captures": "hole", "zero_phonon_line_eV": 1.64, "relaxation_energy_eV": 0.52, "mean_phonon_energy_meV": 32, "huang_rhys_factor": null, "classical_barrier_to_nonradiative_capture_eV": 0.6, "emission_peak_if_radiative_eV": 1.12, "emission_width_at_300_K_eV": 0.41}}, "ground_state": {"method": "r²SCAN+rVV10", "program": "our DFT code", "energy_above_hull_meV_per_atom": 170, "magnetic_order": "none"}, "notes_on_the_results": {"notes": ["Aligned by the mean electrostatic potential, HSE06's valence-band top lies 0.26 eV below r²SCAN+rVV10's, and its conduction-band bottom 0.29 eV above r²SCAN+rVV10's, whose gap is 2.16 eV with the supercell's settings. Unless it is said below, a deep level stays put while those edges move, so its depth changes by that edge's shift.", "The level (0/−2) takes more than one electron at once, but there the charge −1 lies 0.09 eV higher, so near that a negative U isn't shown.", "At a charge of +1, with one unpaired electron and 62% of the atoms' spin on three Ge, its 3 nearest Ge (at first 1.92 to 1.95 Å away) move by up to 0.2 Å inwards. At a charge of 0, its 3 nearest Ge (at first 1.92 to 1.95 Å away) move about 0.2 Å inwards. At a charge of −2, one Ge atom nearby moves 1.2 Å, and then has 1 O at 2.26 Å and 2 Ge at 2.62 to 2.69 Å, while one other Ge atom moves 0.6 Å towards the site.", "At a charge of +2 it or the atoms near it can rearrange, but the best such structure that was found misses being stable by 0.20 eV where it comes nearest: its 3 nearest Ge (at first 1.92 to 1.95 Å away) move about 0.6 Å outwards.", "These energies put the crystal 170 meV per atom above its competing phases of other formulas, so it is taken as level with them, which narrows the chemical potentials' range or fixes them.", "At a charge of −2 the defect can capture a hole from the valence-band top, which frees 1.64 eV. The atoms then move, by 6.8 amu^½ Å in mass-weighted distance, and give 0.52 eV to phonons, so the emission peaks at 1.12 eV. Of that relaxation, 0.17 eV is the correction for the cell's size, mostly for the ions' polarisation beyond it. The motion and its forces are only those within the cell. By the forces that set off that motion, the phonons' mean energy is 32 meV, and so the Huang–Rhys factor is 17. That makes the band 0.30 eV wide at half its height in the cold, and 0.41 eV at 300 K. The two states' parabolas cross 0.60 eV up, which is the classical barrier to capture without light. Any error in HSE06's gap passes into these energies. This capture is at the level (−1/−2), 1.64 eV above the valence-band top and 1.07 eV below the conduction-band bottom. That isn't among the levels above, since the state at a charge of −1 misses being stable by 0.09 eV where it comes nearest. In that state, with one unpaired electron and 56% of the atoms' spin on two Ge, its 3 nearest Ge (at first 1.92 to 1.95 Å away) move by up to 0.2 Å outwards and 0.6 Å inwards. Stiff modes rule the phonons' mean energy, and far softer ones the atoms' motion, so that Huang–Rhys factor can't be trusted. In our tests in GaN, this method's emission peaks were 0.15 to 0.9 eV too low.", "O₂ is taken as no richer than at 1000 K and 1 bar, and all else is at 0 K. With the Fermi level less than 0.27 eV below the conduction-band bottom its energy is below zero, so it would form until it had pushed the Fermi level back. No growth is in equilibrium with so unstable a crystal. Its own atoms' chemical potentials are on average 0.17 eV higher than those that are used, and one element's may be many times that, which would shift the formation energies, but not the levels.", "Only the nearest neighbours are listed, so longer bonds may be left out. HSE06 often makes so wide a gap too narrow, by a few tenths of an eV or, in the widest, by over 2 eV, so levels may lie further from one edge or both than is given, and one just inside the true gap may be missed. The edges' error also passes into the formation energies of charged states, and of those with a shallow or localised carrier."]}, "run_times": {"this_property": ["Our DFT code, r²SCAN single point, 2 runs (8 atoms): 8 s (96 k-points) and 16 s (300 k-points) on 4 vCPUs (AMD EPYC).", "Our DFT code, r²SCAN single point with band energies, 2 runs (8 atoms, 96 k-points): 10 s (bands at 21 k-points) and 19 s (bands at 114 k-points) on 4 vCPUs (AMD EPYC).", "Our DFT code, HSE06 single point with band energies (8 atoms, 5×5×5 k-mesh, bands at 2 k-points): 34 s on 16 vCPUs (AMD EPYC).", "Our DFT code, r²SCAN single point with band energies (8 atoms, 192 k-points, bands at 4 k-points): 9 s on 4 vCPUs (AMD EPYC).", "Our DFT code, r²SCAN DFPT Γ-point phonons, permittivity and Born charges with their ground state (8 atoms, 108 k-points, further k-points of its own for the field's response): 20 s on 16 vCPUs (AMD EPYC).", "pydefect, finite-size charge corrections, 16 runs: 2 to 3 s each on 4 vCPUs (AMD EPYC), summing to 34 s.", "Its runs, timed or not, include those on the perfect crystal, and any on an element, but not those behind its hull of competing phases."]}}